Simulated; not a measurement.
{"formula": "PaOI", "space_group": "C2/m", "property": "band gap", "method": {"name": "HSE06, without phonons or spin–orbit coupling", "program": "dft", "known_error": "We have no test on such magnets, and in our tests on four magnetic dioxides of actinides HSE06 missed the measured gap by 0.3 eV on average."}, "notes": ["The least direct gap is taken within one spin.", "HSE06's band edges were sought on its k-mesh, at points where the ground state's bands lie at or near their edges, and where its own levels pointed to a narrower gap. So a place that symmetry doesn't fix is usually taken from those bands, and is only rough.", "HSE06 with spin–orbit coupling isn't set up here for magnets.", "Spin–orbit coupling, which is left out, splits a partly filled f shell, and may change this gap markedly.", "Coordinates of k are in the reciprocal axes of the conventional cell.", "The remaining notes are on the crystal's structure and ground state.", "Few compounds of Pa have been made, so a missing competing phase is likelier than usual.", "A partly filled 5f shell has several states in r²SCAN, and a calculation can end in one that is up to 0.1 eV per atom above the lowest, with another gap and another ranking of the magnetic orders.", "r²SCAN+rVV10 can give a metal moments that are too large, or that the real one lacks, and can choose the wrong order."], "caution": "The crystal's structure or ground state is in some doubt; see the notes after the results.", "values": {"band_gap_eV": 0.69, "gap_type": "between opposite spins", "valence_top_at": "near k = (0.57, 0, 0.07)", "conduction_bottom_at": "zone-boundary point k = (0, 0, 0.5)", "least_direct_gap_eV": 0.95, "least_direct_gap_at": "zone-boundary point k = (0.5, 0.5, −0.5)", "band_gap_with_spin_orbit_eV": null, "sizes_of_the_largest_moments_within_atomic_spheres_μB": {"Pa": 0.74}}, "structure": {"cell": {"a": 6.899, "b": 3.918, "c": 11.021, "beta": 100.34}, "sites": [["Pa", "4i", 0.1129, 0, 0.3742], ["O", "4i", 0.2123, 0, 0.5929], ["I", "4i", 0.3816, 0, 0.1605]], "relaxed_in": "r²SCAN+rVV10", "starting_structure": "a calculated one from the Alexandria database"}, "ground_state": {"method": "r²SCAN+rVV10", "program": "dft", "energy_above_hull_meV_per_atom": 13, "band_gap_eV": 0.0, "band_gap_with_spin_orbit_eV": 0.0, "magnetic_order": "ferromagnetic", "kind_of_order_is_decided_in_this_method": false}, "notes_on_the_results": {"notes": ["The valence top is in the minority spin, and the conduction bottom in the other.", "The structure was relaxed as a metal's, since r²SCAN+rVV10 leaves it no gap.", "The remaining notes are on the crystal's structure and ground state.", "The crystal's relaxation moved far from the starting structure.", "The ground state's moments on protactinium are the spins alone, without the orbital moments that spin–orbit coupling brings. The real moments on protactinium, and their order, may be quite different, or they may vanish.", "The magnetic order is undecided, since the lowest states are too close to rank with confidence.", "r²SCAN puts the filled 5f levels of protactinium too high and the empty ones too low, which can close a gap, and then makes its magnetic order unreliable. Such salts are usually insulators, so the real crystal may well have a gap."]}, "run_times": {"this_property": ["HSE06 single point with band energies, 3 runs (6 atoms, 98 k-points, spin-polarised): from 7.0 min (bands at 8 k-points) to 9.8 min (bands at 7 k-points) on 16 vCPUs (Intel Xeon), summing to 24 min.", "PBEsol+U single point, 2 runs (6 atoms, 15 k-points, spin-polarised): 9 to 11 s each on 4 vCPUs (Intel Xeon).", "PBEsol+U search for the lowest filling of the orbitals (6 atoms, 15 k-points, spin-polarised, light settings): 54 s on 4 vCPUs (Intel Xeon).", "Together these used 6.6 vCPU-hours."]}}